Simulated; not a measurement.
{"formula": "Hf3Cu", "space_group": "Pm-3n", "property": "electric field gradients and quadrupole couplings", "method": {"name": "r²SCAN", "program": "dft", "known_error": "In our tests on 74 crystals, 83 quadrupole couplings of various elements lay typically 10% from the measured ones, and within 25% four times in five, though small ones can be far off."}, "notes": ["The gradients are for atoms at rest. Vzz is the tensor's principal value of largest size. A coupling is the size of eQVzz/h, for the isotope's tabulated quadrupole moment Q (Stone, IAEA, INDC(NDS)-0833, 2021).", "Spin–orbit coupling is left out, which can move the gradients at and beside Hf. In our tests it moved some heavy elements' by next to nothing, and Bi's in Bi₂Se₃ by over half."], "caution": "The crystal's structure or ground state is in some doubt; see the notes after the results.", "structure": {"cell": {"a": 5.364}, "sites": [["Hf", "6c", 0.25, 0, 0.5], ["Cu", "2a", 0, 0, 0]], "relaxed_in": "r²SCAN", "starting_structure": "a guess, made by putting other elements into a known structure and scaling its cell"}, "values": {"sites": {"Hf": {"Vzz_1e21_V_per_m2": 31.0, "asymmetry": 0.0, "Vzz_axis": "along ⟨100⟩ (towards a neighbouring Hf)", "isotope": "177Hf", "quadrupole_coupling_size_MHz": 2524, "highest_NQR_line_MHz": 541}, "Cu": {"Vzz_1e21_V_per_m2": 0.0}}}, "ground_state": {"method": "r²SCAN", "program": "dft", "energy_above_hull_meV_per_atom": 193, "magnetic_order": "none"}, "notes_on_the_results": {"notes": ["Among the atoms of Hf, Vzz lies along 3 different directions.", "The remaining notes are on the crystal's structure and ground state.", "Another structure of this formula, one from Alexandria in space group P4/mmm, lies 152 meV per atom below the crystal."]}, "run_times": {"this_property": ["r²SCAN single point with electric field gradients, 2 runs (8 atoms): 30 s (1,372 k-points) and 48 s (2,916 k-points) on 4 vCPUs (Intel Xeon)."]}}